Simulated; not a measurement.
{"compound": "CH3NOSi", "formula": "CH3NOSi", "g_per_mol": 73.1, "smiles": "O=C=N[SiH3]", "crystal": "The start is a measured structure (Barrow et al., 1980, Journal of the Chemical Society. Dalton Transactions, Inorganic Chemistry (1972-) 1980 1838; COD 4031375). As it's used here, it's in Pnma and is made of molecules, with 4 CH3NOSi in a primitive cell.", "method": "Plane-wave PAW DFT in VASP 6.6.1, at 520 eV, without spin–orbit coupling. rev-vdW-DF2 relaxed the crystal, with its cell and in its starting symmetry unless a mode at Γ proved clearly unstable, and the free molecule. r²SCAN-D4, r²SCAN+rVV10 and, in all but the dearest crystals, PBE0-D4 are single points on those structures. The compound is taken to stay this crystal and to evaporate whole: melting, other crystal forms, the loss of a ligand and decomposition weren't calculated, so a value doesn't show that it can be sublimed. Each molecule is in a cube that keeps it over 9 Å from its images, with a dipole correction. The crystal's k-mesh is 3×3×2 for its energies, in a primitive cell of 6.4×7.0×7.9 Å. PBE0's exact exchange is cut off at 7 Å in both phases. No larger or smaller molecule was tried in the vapour. Every method shares rev-vdW-DF2's harmonic vibrations. The crystal has no thermal expansion or disorder, which overstates the entropy of sublimation and the pressure. The gas is ideal, with one conformer and any mirror image. Above its melting point the real pressure is the liquid's, which is lower. The vibrations come from finite differences, of 0.007 Å in the gas and 0.015 Å in the crystal, in a cell of 112 atoms at one k-point, with Phonopy and no dipole–dipole correction. Imaginary modes count as real, and none as under 8 cm⁻¹. By our own approximation, each group that can turn has a weak further spring, so that its entropy tends to a free rotor's and doesn't grow without limit.", "known_errors": ["In a check against measurements, rev-vdW-DF2 met our marks for enthalpies and temperatures, but missed our mark for changes between like compounds. They're mostly halides, carbonyls, cyclopentadienyls and β-diketonates, with no amide or alkoxide. Some vibrations, single points and gases' shapes were redone after its first scores.", "On 69 measured crystals the enthalpy's mean error was 13% in rev-vdW-DF2, 13% in r²SCAN-D4, 19% in r²SCAN+rVV10 and 11% in PBE0-D4, with biases of +8%, +3%, +17% and +3%. Part of that is the measurements', as two of one compound differ by 13% on average, in the 39 that have several. In rev-vdW-DF2 the change between 92 like pairs was off by 14 kJ/mol (81% of its mean size), with the right sign in 40 of the 53 changes of 10 kJ/mol or more.", "On 29, the kelvins at which a measured pressure is reached were off by 8%, 12%, 8% and 12%, in that order of methods, and the pressures by a mean 1.0, 1.6, 1.0 and 1.7 powers of ten. For the 16 metal-organics, hypothetical packings included, log10 of the calculated pressure over the measured one averaged +1.2, +1.9, +0.1 and +2.4, and 9 M(acac)3's entropies of sublimation were 12 to 20% too high, which r²SCAN+rVV10's high enthalpies offset.", "Hypothetical packings were off by 24% in 25 enthalpies and 15% in 6 temperatures, in rev-vdW-DF2. The worst temperature, ZrBr4's, was off by -44%.", "A second DFT program, our DFT code, repeated 44 early crystals' static energies on the same structures. It differed by a mean 1.5% in r²SCAN+rVV10, but was always lower in rev-vdW-DF2: by 4 to 7% for compounds with carbon, and by up to 18% for halides.", "In small crystals, 680 eV (six tested) or finer grids (five) moved the static energies by 0.6% at most. Another 3 Å on the least vacuum and the mesh's least repeat (eleven) moved them by up to 0.3%, or 2% in SbI3. A larger cell for the vibrations moved six crystals' entropies by up to 1.6%, and their lowest optical modes by up to 7%, but in 39 whose first cell had forces of over 0.04 eV/Å it moved the entropy by up to 6%, and in 17 of those a low mode by 10 to 58%. ", "For a random 30 early molecules of over 35 atoms, a longer search of the gas's shapes, from another seed, gained at most 0.6 kJ/mol (0.3% of the static energy). "], "spin": {"net_unpaired_electrons": "0", "about": "No other spin of the crystal's own molecule was calculated."}, "sublimation": [{"change": "CH3NOSi, crystal → CH3NOSi, gas", "static_energy_kJ_per_mol": {"rev-vdW-DF2": 47.5, "r²SCAN-D4": 46.4, "r²SCAN+rVV10": 50.9, "PBE0-D4": 46.6, "range": "4.5 kJ/mol, 9% of their mean size"}, "enthalpy_at_298_K_kJ_per_mol": {"rev-vdW-DF2": 41.5, "r²SCAN-D4": 40.3, "r²SCAN+rVV10": 44.8, "PBE0-D4": 40.5, "range": "4.5 kJ/mol, 11% of their mean size"}, "entropy_at_298_K_and_1_bar_J_per_mol_K": 177, "zero_point_change_kJ_per_mol": -4.7}], "vapour_pressure_over_the_crystal": {"°C": [-150, -100, -50, 25], "K_at_which_it_is_133_Pa_(1_Torr)": {"rev-vdW-DF2": 181, "r²SCAN-D4": 176, "r²SCAN+rVV10": 195, "PBE0-D4": 177, "range": "19 K, 10% of their mean size"}}, "parts_of_the_first_static_energy_kJ_per_mol": {"parting_the_rigid_molecules_in_rev-vdW-DF2": 49.2, "their_relaxing_in_the_gas_in_rev-vdW-DF2": -1.6, "the_D4_term_of_r²SCAN-D4": 20.6, "the_D4_term_of_PBE0-D4": 42.0}, "in_rev-vdW-DF2": {"mean_bonds_Å": {"measured": {"Si–N": 1.72}, "relaxed_crystal": {"Si–N": 1.742}, "gas": {"Si–N": 1.716}}, "crystal": {"density_g_per_cm3": 1.373, "short_contacts_between_molecules_Å": {"Si···N": 3.21, "Si···C": 3.51, "Si···O": 3.25}, "lowest_optical_modes_at_Γ_cm-1": "49 56 58 67 71 71 77 84 87 88 89 91", "space_group": "Pnma", "hall_symbol": "-P 2ac 2n", "cell_Å_and_degrees": [7.908, 6.387, 7.004, 90.0, 90.0, 90.0], "fractional_sites": "Si 0.2707 0.2500 0.1747; O 0.9084 0.2500 0.7625; N 0.0867 0.2500 0.0379; C 0.0011 0.2500 0.8961; H 0.2113 0.2500 0.3763; H 0.3678 0.0574 0.1291"}, "gas": {"CH3NOSi": {"search": "The learned potential OrbMol-v2 relaxed 16 shaken starts, with any groups turned, and no other isomer tried. DFT relaxed the shape that it has in the crystal's start, and the potential's lowest. They ended within 0.3 kJ/mol.", "dipole_D": 2.23, "symmetry_within_0.3_Å": {"symmetry_number": 1}, "lowest_modes_cm-1": "20 42 570 577 600 689 697 925 928 937 1453 2177", "structure_Å": "Si -1.065 1.084 0.703; O 1.591 -1.448 -1.070; N -0.059 -0.150 0.063; C 0.779 -0.789 -0.515; H -0.230 2.025 1.499; H -1.722 1.804 -0.421; H -2.087 0.445 1.571"}}}, "run_times": ["r²SCAN single point on a molecule, to choose its spin, in VASP (7 atoms): 28 s on 16 vCPUs (AMD EPYC).", "rev-vdW-DF2 relaxation of a crystal and its cell in VASP (28 atoms): 144 s on 16 vCPUs (AMD EPYC).", "rev-vdW-DF2 force constants of a crystal by finite differences in VASP (112 atoms): 1,416 s on 16 vCPUs (AMD EPYC).", "phonons and free energies from the force constants, in Phonopy (28 atoms): 3 s on 4 vCPUs (AMD EPYC).", "single points on a crystal, up to r²SCAN+rVV10, in VASP (28 atoms): 49 s on 16 vCPUs (AMD EPYC).", "single points on a crystal, up to PBE0, in VASP (28 atoms): 317 s on 16 vCPUs (AMD EPYC).", "rev-vdW-DF2 single point on a molecule in its crystal's shape, in VASP (7 atoms): 53 s on 16 vCPUs (Intel Xeon).", "a search of a molecule's shapes, with the learned potential OrbMol-v2 (7 atoms): 18 s on 8 vCPUs (AMD EPYC).", "rev-vdW-DF2 relaxation of a molecule in VASP, 2 runs (7 atoms): 361 to 425 s each on 16 vCPUs (AMD EPYC, Intel Xeon).", "rev-vdW-DF2 force constants of a molecule by finite differences in VASP (7 atoms): 946 s on 16 vCPUs (AMD EPYC).", "single points on a molecule, up to r²SCAN+rVV10, in VASP (7 atoms): 118 s on 16 vCPUs (Intel Xeon).", "single points on a molecule, up to PBE0, in VASP (7 atoms): 68 s on 16 vCPUs (AMD EPYC)."]}